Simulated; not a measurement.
{"formula": "Rb6HgS4", "space_group": "P6_3mc", "property": "refractive index and optical absorption", "method": {"name": "r²SCAN+rVV10 by independent particles, moved to HSE06's gap, without excitons, local fields, phonons or spin–orbit coupling", "program": "dft", "known_error": "In our tests on 54 crystals with direct gaps over 1.2 eV, it missed the refractive index measured below the gap by 3% on average, while Abbe numbers were about a quarter too high, and absorption near the edge was often only half the measured."}, "notes": ["If p, d or f levels of Hg form a band edge, spin–orbit coupling mixes them, which can shrink the spread between polarisations.", "The onsets share the error of HSE06's gap. In our tests on 150 semiconductors to which it gave 1 to 4 eV, HSE06 missed the measured gap by 0.3 eV on average, and was up to about 1 eV too narrow in ionic ones.", "The remaining notes are on the crystal's structure and ground state.", "The gap in r²SCAN+rVV10 is typically 20 to 30% too narrow, by our tests."], "structure": {"cell": {"a": 10.343, "c": 7.876}, "sites": [["Rb", "6c", 0.1488, 0.8512, 0], ["Rb", "6c", 0.4732, 0.5268, 0.3212], ["Hg", "2b", "1/3", "2/3", 0.6987], ["S", "2b", "1/3", "2/3", 0.0344], ["S", "6c", 0.1937, 0.8063, 0.5999]], "relaxed_in": "r²SCAN+rVV10", "starting_structure": "a calculated one from the Materials Project"}, "values": {"refractive_index_at_long_wavelengths": 1.96, "electronic_permittivity": 3.86, "refractive_index_at_589_nm": 2.09, "refractive_index_at_589_nm_by_polarisation": {"across c": 2.1, "along c": 2.08}, "birefringence_at_long_wavelengths": 0.013, "birefringence_at_589_nm": 0.015, "abbe_number": null, "onset_of_direct_absorption_at_1_per_μm_eV": 2.61, "onset_above_band_gap_eV": 0.06, "onset_of_direct_absorption_at_10_per_μm_eV": 3.27, "direct_absorption_at_589_nm_per_μm": 0, "efficiency_of_an_ideal_solar_cell_0.5_μm_thick_by_direct_absorption_percent": 10.5}, "ground_state": {"method": "r²SCAN+rVV10", "program": "dft", "energy_above_hull_meV_per_atom": 0, "magnetic_order": "none"}, "notes_on_the_results": {"notes": ["Every transition is moved up by 0.65 eV, which makes the least direct gap 2.55 eV, as in HSE06. That is also its band gap.", "The transition across r²SCAN+rVV10's least direct gap, at Γ, is allowed: its Kane energy 2|p|²/m is 1.04 eV, as a mean over polarisations (0.00 across c and 3.1 along c). Another strong transition lies only 0.11 eV higher, and isn't counted.", "Some polarisation reaches 1 per μm at 2.55 eV, and at 2.66 eV all of them do, a spread of 0.10 eV. By axis, it is first reached at 2.66 eV across c and 2.55 eV along c.", "Up to 10 eV, the mean ε₂, smoothed, has peaks of 3.1 at 3.9 eV, 4.3 at 5.8 eV, 4.3 at 7.1 eV and 2.3 at 9.4 eV.", "The mean index rises by 0.1860 from 656 to 486 nm, for an Abbe number of 5.9, which doesn't count, since the crystal absorbs at or near those wavelengths.", "Sunlight (AM1.5G) offers 5.6 mA/cm² above the band gap of 2.55 eV, of which a film 500 nm thick on a mirror, with no reflection at its front, absorbs 5.1. With only the radiative loss of a perfect absorber with that gap, a film's efficiency would be 10.5%."]}, "run_times": {"this_property": ["HSE06 single point with band energies (22 atoms, 3×3×3 k-mesh, bands at 4 k-points): 73 s on 32 vCPUs (AMD EPYC).", "r²SCAN+rVV10 single point with independent-particle optics, 2 runs (22 atoms, 36 k-points): 90 s (1 k-point for the optics, 44 empty bands) and 18 min (125 empty bands) on 4 vCPUs (AMD EPYC).", "Together these used 1.9 vCPU-hours."]}}